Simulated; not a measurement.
{"formula": "Y5Co2Bi", "space_group": "I4/mcm", "property": "magnetic moments under pressure", "method": {"name": "r²SCAN, from cells of slightly less and more volume with the shape and atoms relaxed, at 0 K", "program": "dft", "known_error": "In our tests of r²SCAN on three strongly magnetic metals, the net moment's fall with pressure was within 12% of the measured one in two of them, but three times too small in YFe₂, and in 29 crystals whose d ln m/d ln V was 1 or more, another meta-GGA found no magnetic order in half, and typically differed by a factor of two in the rest."}, "notes": ["The values leave out spin–orbit coupling.", "The remaining notes are on the crystal's structure and ground state.", "r²SCAN puts the magnetic metals Cr, Fe and Co too low in energy beside many of their compounds, so one that has been made can seem unstable, most of all where that element is among its competing phases.", "r²SCAN can give a metal moments that are too large, or that the real one lacks, and can choose the wrong order."], "caution": "The crystal's structure or ground state is in some doubt; see the notes after the results.", "values": {"log_moment_slope_with_log_volume": 1.55, "hydrostatic_bulk_modulus_GPa": 55.7}, "structure": {"cell": {"a": 7.806, "c": 13.296}, "sites": [["Y", "4c", 0, 0, 0], ["Y", "16l", 0.1542, 0.6542, 0.1333], ["Co", "8h", 0.3649, 0.8649, 0], ["Bi", "4a", 0, 0, 0.25]], "relaxed_in": "r²SCAN", "starting_structure": "a calculated one, made by putting other elements into a structure from the Materials Project or the Crystallography Open Database and relaxing it with the learned potential PET-OMat"}, "ground_state": {"method": "r²SCAN", "program": "dft", "energy_above_hull_meV_per_atom": 55, "magnetic_order": "antiferromagnetic"}, "notes_on_the_results": {"notes": ["With 2% less and more volume (steps of 0.02 in ln V), and the shape and atoms relaxed, in the same magnetic order, the pressure changes by +1.16 and −1.07 GPa, which is a bulk modulus of 55.7 GPa. Each 1% of volume changes a by 0.30% and c by 0.39%.", "The integral of the spin density's size, which is 0.70 μB per atom, changes by −3.24% when squeezed and by +2.94% when stretched, so d ln m/d ln V is 1.55.", "The remaining notes are on the crystal's structure and ground state.", "In its magnetic order, a distortion shifts atoms by up to 0.02 Å, which is averaged out in the structure that is given."]}, "run_times": {"this_property": ["r²SCAN relaxation in a fixed cell, 8 runs (32 atoms, 128 k-points, spin-polarised): from 4.2 min (3 steps) to 9.0 min (5 steps) on 16 vCPUs (Intel Xeon), summing to 49 min."]}}